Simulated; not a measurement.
{"formula": "Ni2P2O7", "space_group": "C2/m", "property": "surface energy and band edges", "of": {"face": "(0 1 0)", "termination": "Ni, with 2 O at 0.27 Å beneath it as cut"}, "method": {"name": "r²SCAN+U (U = 2.4 eV on Ni) on a slab, with HSE06 for the band edges that are marked so", "program": "dft", "known_error": "Magnets with a gap are untested, and on ten faces of other crystals ionisation energies were on average 0.8 eV too low in r²SCAN and 0.4 eV off in HSE06, and up to 1.7 and 1.1 too low. No slab in those tests had a U."}, "notes": ["The slab was started in the crystal's magnetic order, and no other was tried at the face.", "The band edges are the crystal's own, and leave out the face's states in the gap.", "The moments are sizes, for each element's outermost atoms, however deep those lie. Each is within a sphere whose radius is about 0.4 of its atom's shortest bond, so a change in that bond at the face changes the value by that alone.", "The cut breaks 14.3 Ni–O (2.06 Å) bonds per nm², for the two new faces together.", "With a U, the d or f electrons at a face may have several states, and no other was sought.", "The slab is bare and stoichiometric. A learned potential (PET-OMat) chose its cut and starting positions, from which r²SCAN+U relaxed it, with its middle held. A reconstruction may have been missed.", "The remaining notes are on the crystal's structure and ground state.", "A real form can lie above another if it is made at high pressure or temperature. DFT can also misrank two forms, as r²SCAN puts rutile above anatase, and hcp Co above bcc.", "In our tests on oxides of divalent Mn or Ni, the gap in r²SCAN with a U was mostly too narrow, by up to 1.8 eV.", "r²SCAN+U can choose the wrong magnetic order, or give one to a crystal that really has none."], "structure": {"cell": {"a": 6.434, "b": 8.254, "c": 4.472, "beta": 102.87}, "sites": [["Ni", "4g", 0, 0.3135, 0], ["P", "4i", 0.2206, 0, 0.4079], ["O", "2c", 0, 0, 0.5], ["O", "4i", 0.3796, 0, 0.7171], ["O", "8j", 0.2298, 0.154, 0.2234]], "relaxed_in": "r²SCAN+U (U = 2.4 eV on Ni)", "starting_structure": "a calculated one from the Materials Project", "slab": {"atoms": 66, "thickness_A": 24.8, "surface_cell": {"a": 4.47, "b": 6.43, "gamma": 102.9}}}, "values": {"surface_energy_J_per_m2": 0.86, "ionisation_energy_eV": 7.2, "electron_affinity_eV": 3.15, "ionisation_energy_hse06_eV": 7.9, "electron_affinity_hse06_eV": 2.62, "gap_at_face_eV": 3.39, "filled_surface_states_above_valence_top_eV": 0.32, "empty_surface_states_below_conduction_bottom_eV": 0.34, "tensile_surface_stress_averaged_over_directions_N_per_m": 0.8, "outer_atoms_move_out_from_slab_middle_A": {"Ni": -0.26}, "moment_within_spheres_of_topmost_atoms_μB": {"Ni": 1.64}, "their_moment_within_spheres_in_the_crystal_μB": {"Ni": 1.74}}, "ground_state": {"method": "r²SCAN+U", "program": "dft", "energy_above_hull_meV_per_atom": 10, "magnetic_order": "antiferromagnetic"}, "notes_on_the_results": {"notes": ["The remaining notes are on the crystal's structure and ground state.", "The crystal lies 10 meV per atom above another structure of this formula, a measured one (COD 1007247) in space group P2_1/c."]}, "run_times": {"this_property": ["The learned potential PET-OMat, first guess at the structure, which DFT may not use (22 atoms): 9 s on 4 vCPUs (AMD EPYC).", "The learned potential PET-OMat, screening and relaxations of candidate slabs, 4 runs: from 2.5 min (at most 96 atoms, 1 face) to 11 min (at most 200 atoms, 6 faces) on 16 vCPUs (Intel Xeon), summing to 24 min.", "r²SCAN+U relaxation in a fixed cell (66 atoms, 8 k-points, spin-polarised, cell with vacuum, 4 steps): 74 s on 16 vCPUs (Intel Xeon).", "r²SCAN+U single point (66 atoms, 10 k-points, spin-polarised, cell with vacuum): 4 s on one H100 GPU.", "r²SCAN+U single point (22 atoms, 50 k-points, spin-polarised): 28 s on 4 vCPUs (AMD EPYC 7R32).", "r²SCAN+U relaxation in a fixed cell, 7 runs (spin-polarised, cell with vacuum): from 59 s (44 atoms, 12 k-points, 5 steps) to 3.3 min (110 atoms, 8 k-points, 5 steps) on 16 vCPUs (Intel Xeon), summing to 14 min.", "r²SCAN+U single point, 12 runs (spin-polarised): from 11 s (22 atoms, 63 k-points) to 3.3 min (110 atoms, 9 k-points, cell with vacuum) on 16 vCPUs, summing to 15 min.", "r²SCAN+U single point (22 atoms, 60 k-points, spin-polarised): 33 s on 4 vCPUs (Intel Xeon Platinum 8259CL).", "r²SCAN+U single point with band energies, 4 runs (spin-polarised, cell with vacuum): from 3.7 min (66 atoms, 20 k-points, bands at 35 k-points) to 4.3 min (110 atoms, 9 k-points, bands at 17 k-points) on 16 vCPUs (Intel Xeon), summing to 16 min.", "r²SCAN+U single point with band energies, 2 runs (22 atoms, bands at 1 k-point, spin-polarised): 23 s (24 k-points) and 29 s (45 k-points) on 4 vCPUs (Intel Xeon).", "HSE06 single point with band energies (22 atoms, 24 k-points, bands at 5 k-points, spin-polarised): 40 s on 16 vCPUs (AMD EPYC).", "HSE06 single point, 4 runs (spin-polarised, cell with vacuum): from 88 s (44 atoms, 6 k-points) to 7.8 min (66 atoms, 6 k-points) on 16 vCPUs (Intel Xeon), summing to 18 min.", "Together these used 24 vCPU-hours and 4 s of an H100.", "These runs were for 4 cuts of its faces together."]}}